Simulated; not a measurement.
{"series": "Ions by the loss of NiPr2 from MH2(NiPr2), in the gas", "what_changes": "the central atom, M", "about": "These values are gathered from the members' own records, and the series may have further members that aren't given here. A pair of members is compared in the methods that have both. The methods disagree on it if two put it in opposite orders, each by more than any stated margin, and it's otherwise too close to tell if one is within that margin. Signs are counted likewise. A percentage is null where the mean size is within the margin. Agreement between methods doesn't show that they're right.", "quantities": [{"quantity": "the threshold at 0 K of dissociative attachment, with the electron on what is lost, in eV", "methods_and_checks": ["A threshold is the least energy that an electron has to bring for the parts at rest, with no barrier or resonance calculated, and a negative one means that the step gives out energy. Single points in PySCF, in a triple-zeta basis with diffuse functions (quadruple zeta for CCSD(T)), on ωB97X-D3(BJ) structures, with a shared spin–orbit shift and, unless the value is vertical, zero-point energy. A member may never have been made. Each ion has the lowest form that any start reached. Other isomers weren't searched for, and may lie lower. Thresholds of attachment aren't checked against measurements."], "members": [{"member": "e⁻ + BH2(NiPr2) → BH2 + NiPr2⁻", "ωB97M-V": 4.89, "PBE0-D3(BJ)": 4.8, "r²SCAN-D4": 4.57, "B2GP-PLYP-D3(BJ)": 4.78, "CCSD(T)": 4.77}, {"member": "e⁻ + AlH2(NiPr2) → AlH2 + NiPr2⁻", "ωB97M-V": 3.31, "PBE0-D3(BJ)": 3.13, "r²SCAN-D4": 3.02, "B2GP-PLYP-D3(BJ)": 3.26, "CCSD(T)": 3.22}, {"member": "e⁻ + GaH2(NiPr2) → GaH2 + NiPr2⁻", "ωB97M-V": 2.62, "PBE0-D3(BJ)": 2.6, "r²SCAN-D4": 2.49, "B2GP-PLYP-D3(BJ)": 2.75}, {"member": "e⁻ + InH2(NiPr2) → InH2 + NiPr2⁻", "ωB97M-V": 1.94, "PBE0-D3(BJ)": 1.89, "r²SCAN-D4": 1.76, "B2GP-PLYP-D3(BJ)": 2.04}, {"member": "e⁻ + SiH2(NiPr2) → SiH2 + NiPr2⁻", "ωB97M-V": 2.07, "PBE0-D3(BJ)": 2.38, "r²SCAN-D4": 2.37, "B2GP-PLYP-D3(BJ)": 2.26, "CCSD(T)": 2.09}, {"member": "e⁻ + PH2(NiPr2) → PH2 + NiPr2⁻", "ωB97M-V": 2.03, "PBE0-D3(BJ)": 1.98, "r²SCAN-D4": 1.73, "B2GP-PLYP-D3(BJ)": 1.96, "CCSD(T)": 1.9}, {"member": "e⁻ + AsH2(NiPr2) → AsH2 + NiPr2⁻", "ωB97M-V": 1.42, "PBE0-D3(BJ)": 1.45, "r²SCAN-D4": 1.25, "B2GP-PLYP-D3(BJ)": 1.45, "CCSD(T)": 1.36}, {"member": "e⁻ + SbH2(NiPr2) → SbH2 + NiPr2⁻", "ωB97M-V": 1.22, "PBE0-D3(BJ)": 1.24, "r²SCAN-D4": 1.05, "B2GP-PLYP-D3(BJ)": 1.27, "CCSD(T)": 1.17}], "agreement": {"margin": 0.05, "all methods": {"on_each_member's_sign": {"agree": 8, "disagree": 0}, "on_each_pair's_order": {"agree": 26, "disagree": 1, "too_close_to_tell": 1}}, "PBE0-D3(BJ) against ωB97M-V": {"on_each_member's_sign": {"agree": 8, "disagree": 0}, "on_each_pair's_order": {"agree": 27, "disagree": 0, "too_close_to_tell": 1}, "mean_difference": -0.00375, "mean_absolute_difference_as_percent_of_the_mean_size": 3.8, "mean_absolute_difference_in_changes_between_members_as_percent_of_their_mean_size": 11.5}, "r²SCAN-D4 against ωB97M-V": {"on_each_member's_sign": {"agree": 8, "disagree": 0}, "on_each_pair's_order": {"agree": 26, "disagree": 0, "too_close_to_tell": 2}, "mean_difference": -0.157, "mean_absolute_difference_as_percent_of_the_mean_size": 9.5, "mean_absolute_difference_in_changes_between_members_as_percent_of_their_mean_size": 14.9}, "B2GP-PLYP-D3(BJ) against ωB97M-V": {"on_each_member's_sign": {"agree": 8, "disagree": 0}, "on_each_pair's_order": {"agree": 26, "disagree": 1, "too_close_to_tell": 1}, "mean_difference": 0.0338, "mean_absolute_difference_as_percent_of_the_mean_size": 3.7, "mean_absolute_difference_in_changes_between_members_as_percent_of_their_mean_size": 9.6}, "CCSD(T) against ωB97M-V": {"on_each_member's_sign": {"agree": 6, "disagree": 0}, "on_each_pair's_order": {"agree": 14, "disagree": 0, "too_close_to_tell": 1}, "mean_difference": -0.0717, "mean_absolute_difference_as_percent_of_the_mean_size": 3.1, "mean_absolute_difference_in_changes_between_members_as_percent_of_their_mean_size": 4.1}}}, {"quantity": "the threshold at 0 K of dissociative ionisation, in eV", "methods_and_checks": ["A threshold is the least energy that an electron has to bring for the parts at rest, with no barrier or resonance calculated, and a negative one means that the step gives out energy. Single points in PySCF, in a triple-zeta basis with diffuse functions (quadruple zeta for CCSD(T)), on ωB97X-D3(BJ) structures, with a shared spin–orbit shift and, unless the value is vertical, zero-point energy. A member may never have been made. Each ion has the lowest form that any start reached. Other isomers weren't searched for, and may lie lower. The check that follows covers only the members that are marked as within it. On 16 measured thresholds of dissociative ionisation (of halomethanes, three hydrides and three carbonyls), ωB97M-V is off by a mean of 0.25 eV (2.1%), which passes the limit of 3% that was set beforehand, as do its trends."], "members": [{"member": "e⁻ + BH2(NiPr2) → BH2⁺ + NiPr2 + 2 e⁻", "ωB97M-V": 13.79, "PBE0-D3(BJ)": 13.86, "r²SCAN-D4": 13.77, "B2GP-PLYP-D3(BJ)": 13.72, "CCSD(T)": 13.8}, {"member": "e⁻ + AlH2(NiPr2) → AlH2⁺ + NiPr2 + 2 e⁻", "ωB97M-V": 11.02, "PBE0-D3(BJ)": 10.98, "r²SCAN-D4": 10.96, "B2GP-PLYP-D3(BJ)": 11.06, "CCSD(T)": 11.14}, {"member": "e⁻ + GaH2(NiPr2) → GaH2⁺ + NiPr2 + 2 e⁻", "ωB97M-V": 10.32, "PBE0-D3(BJ)": 10.28, "r²SCAN-D4": 10.31, "B2GP-PLYP-D3(BJ)": 10.44}, {"member": "e⁻ + InH2(NiPr2) → InH2⁺ + NiPr2 + 2 e⁻", "ωB97M-V": 9.34, "PBE0-D3(BJ)": 9.23, "r²SCAN-D4": 9.21, "B2GP-PLYP-D3(BJ)": 9.42}, {"member": "e⁻ + SiH2(NiPr2) → SiH2⁺ + NiPr2 + 2 e⁻", "ωB97M-V": 11.85, "PBE0-D3(BJ)": 11.95, "r²SCAN-D4": 11.89, "B2GP-PLYP-D3(BJ)": 11.9, "CCSD(T)": 12.01}, {"member": "e⁻ + PH2(NiPr2) → PH2⁺ + NiPr2 + 2 e⁻", "ωB97M-V": 12.45, "PBE0-D3(BJ)": 12.61, "r²SCAN-D4": 12.55, "B2GP-PLYP-D3(BJ)": 12.49, "CCSD(T)": 12.51}, {"member": "e⁻ + AsH2(NiPr2) → AsH2⁺ + NiPr2 + 2 e⁻", "ωB97M-V": 11.47, "PBE0-D3(BJ)": 11.57, "r²SCAN-D4": 11.57, "B2GP-PLYP-D3(BJ)": 11.54, "CCSD(T)": 11.53}, {"member": "e⁻ + SbH2(NiPr2) → SbH2⁺ + NiPr2 + 2 e⁻", "ωB97M-V": 10.59, "PBE0-D3(BJ)": 10.61, "r²SCAN-D4": 10.58, "B2GP-PLYP-D3(BJ)": 10.61, "CCSD(T)": 10.59}], "agreement": {"margin": 0.05, "all methods": {"on_each_member's_sign": {"agree": 8, "disagree": 0}, "on_each_pair's_order": {"agree": 28, "disagree": 0}}, "PBE0-D3(BJ) against ωB97M-V": {"on_each_member's_sign": {"agree": 8, "disagree": 0}, "on_each_pair's_order": {"agree": 28, "disagree": 0}, "mean_difference": 0.0325, "mean_absolute_difference_as_percent_of_the_mean_size": 0.7, "mean_absolute_difference_in_changes_between_members_as_percent_of_their_mean_size": 6.6}, "r²SCAN-D4 against ωB97M-V": {"on_each_member's_sign": {"agree": 8, "disagree": 0}, "on_each_pair's_order": {"agree": 28, "disagree": 0}, "mean_difference": 0.00125, "mean_absolute_difference_as_percent_of_the_mean_size": 0.5, "mean_absolute_difference_in_changes_between_members_as_percent_of_their_mean_size": 5.6}, "B2GP-PLYP-D3(BJ) against ωB97M-V": {"on_each_member's_sign": {"agree": 8, "disagree": 0}, "on_each_pair's_order": {"agree": 28, "disagree": 0}, "mean_difference": 0.0438, "mean_absolute_difference_as_percent_of_the_mean_size": 0.5, "mean_absolute_difference_in_changes_between_members_as_percent_of_their_mean_size": 3.8}, "CCSD(T) against ωB97M-V": {"on_each_member's_sign": {"agree": 6, "disagree": 0}, "on_each_pair's_order": {"agree": 15, "disagree": 0}, "mean_difference": 0.0683, "mean_absolute_difference_as_percent_of_the_mean_size": 0.6, "mean_absolute_difference_in_changes_between_members_as_percent_of_their_mean_size": 5.5}}}, {"quantity": "the threshold at 0 K of dissociative attachment, with the electron on what remains, in eV", "methods_and_checks": ["A threshold is the least energy that an electron has to bring for the parts at rest, with no barrier or resonance calculated, and a negative one means that the step gives out energy. Single points in PySCF, in a triple-zeta basis with diffuse functions (quadruple zeta for CCSD(T)), on ωB97X-D3(BJ) structures, with a shared spin–orbit shift and, unless the value is vertical, zero-point energy. A member may never have been made. Each ion has the lowest form that any start reached. Other isomers weren't searched for, and may lie lower. Thresholds of attachment aren't checked against measurements."], "members": [{"member": "e⁻ + BH2(NiPr2) → BH2⁻ + NiPr2", "note": "The singlet of BH2⁻ lies too close to its triplet to be sure of its spin.", "ωB97M-V": 5.36, "PBE0-D3(BJ)": 5.03, "r²SCAN-D4": 4.74, "B2GP-PLYP-D3(BJ)": 5.37, "CCSD(T)": 5.33}, {"member": "e⁻ + AlH2(NiPr2) → AlH2⁻ + NiPr2", "ωB97M-V": 2.94, "PBE0-D3(BJ)": 2.77, "r²SCAN-D4": 2.74, "B2GP-PLYP-D3(BJ)": 3.07, "CCSD(T)": 2.92}, {"member": "e⁻ + GaH2(NiPr2) → GaH2⁻ + NiPr2", "ωB97M-V": 2.18, "PBE0-D3(BJ)": 2.11, "r²SCAN-D4": 2.04, "B2GP-PLYP-D3(BJ)": 2.41}, {"member": "e⁻ + InH2(NiPr2) → InH2⁻ + NiPr2", "ωB97M-V": 1.32, "PBE0-D3(BJ)": 1.21, "r²SCAN-D4": 1.1, "B2GP-PLYP-D3(BJ)": 1.45}, {"member": "e⁻ + SiH2(NiPr2) → SiH2⁻ + NiPr2", "ωB97M-V": 1.83, "PBE0-D3(BJ)": 1.77, "r²SCAN-D4": 1.64, "B2GP-PLYP-D3(BJ)": 1.97, "CCSD(T)": 1.84}, {"member": "e⁻ + PH2(NiPr2) → PH2⁻ + NiPr2", "ωB97M-V": 1.54, "PBE0-D3(BJ)": 1.47, "r²SCAN-D4": 1.26, "B2GP-PLYP-D3(BJ)": 1.59, "CCSD(T)": 1.5}, {"member": "e⁻ + AsH2(NiPr2) → AsH2⁻ + NiPr2", "ωB97M-V": 0.97, "PBE0-D3(BJ)": 0.92, "r²SCAN-D4": 0.74, "B2GP-PLYP-D3(BJ)": 1.06, "CCSD(T)": 0.96}, {"member": "e⁻ + SbH2(NiPr2) → SbH2⁻ + NiPr2", "ωB97M-V": 0.64, "PBE0-D3(BJ)": 0.58, "r²SCAN-D4": 0.43, "B2GP-PLYP-D3(BJ)": 0.76, "CCSD(T)": 0.66}], "agreement": {"margin": 0.05, "all methods": {"on_each_member's_sign": {"agree": 8, "disagree": 0}, "on_each_pair's_order": {"agree": 28, "disagree": 0}}, "PBE0-D3(BJ) against ωB97M-V": {"on_each_member's_sign": {"agree": 8, "disagree": 0}, "on_each_pair's_order": {"agree": 28, "disagree": 0}, "mean_difference": -0.115, "mean_absolute_difference_as_percent_of_the_mean_size": 5.5, "mean_absolute_difference_in_changes_between_members_as_percent_of_their_mean_size": 5.8}, "r²SCAN-D4 against ωB97M-V": {"on_each_member's_sign": {"agree": 8, "disagree": 0}, "on_each_pair's_order": {"agree": 28, "disagree": 0}, "mean_difference": -0.261, "mean_absolute_difference_as_percent_of_the_mean_size": 12.5, "mean_absolute_difference_in_changes_between_members_as_percent_of_their_mean_size": 8.5}, "B2GP-PLYP-D3(BJ) against ωB97M-V": {"on_each_member's_sign": {"agree": 8, "disagree": 0}, "on_each_pair's_order": {"agree": 28, "disagree": 0}, "mean_difference": 0.112, "mean_absolute_difference_as_percent_of_the_mean_size": 5.4, "mean_absolute_difference_in_changes_between_members_as_percent_of_their_mean_size": 4.6}, "CCSD(T) against ωB97M-V": {"on_each_member's_sign": {"agree": 6, "disagree": 0}, "on_each_pair's_order": {"agree": 15, "disagree": 0}, "mean_difference": -0.0117, "mean_absolute_difference_as_percent_of_the_mean_size": 1.0, "mean_absolute_difference_in_changes_between_members_as_percent_of_their_mean_size": 1.4}}}]}